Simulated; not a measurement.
{"formula": "LaRh2Si2", "space_group": "I4/mmm", "property": "vacancy", "of": {"defect": "La vacancy", "charge": 0}, "method": {"name": "r²SCAN supercell, relaxed in a fixed cell", "program": "dft", "known_error": "In 25 pure metals the vacancy's energy was 0.3 eV from the measured one on average and up to 1.1 eV off; no alloy or metallic compound was checked, and of magnetic compounds only two oxides, whose O vacancies were 0.3 and 0.9 eV too high."}, "notes": ["It is in a supercell of 60 atoms that repeats every 10.4 Å.", "In the compound the chemical potential of La is at most its element's, and wherever it is lower, the vacancy costs less by as much."], "structure": {"cell": {"a": 4.12, "c": 10.382}, "sites": [["La", "2a", 0, 0, 0], ["Rh", "4d", 0, 0.5, 0.25], ["Si", "4e", 0, 0, 0.3695]], "relaxed_in": "r²SCAN", "starting_structure": "a calculated one from the Materials Project"}, "values": {"formation_energy_with_its_atom_put_in_its_element_eV": 4.04, "the_same_with_no_atom_moved_eV": 4.13, "element_as": "double hcp La (space group P6_3/mmc)", "change_of_net_moment_muB": 0.0}, "ground_state": {"method": "r²SCAN", "program": "dft", "energy_above_hull_meV_per_atom": 0, "magnetic_order": "none"}, "notes_on_the_results": {"notes": ["Relaxing moves the nearest atoms: 10 Si by 0.01 Å inwards on average; 8 Rh by under 0.01 Å.", "A learned potential (PET-OMat) gave DFT its first guess, and found no other low minimum by pushing the atoms around this vacancy."]}, "run_times": {"this_property": ["The learned potential PET-OMat, relaxations of a supercell with a vacancy (59 atoms, 1 defect position): 29 s on 16 vCPUs (AMD EPYC).", "r²SCAN relaxation in a fixed cell, 2 runs (16 k-points, 4 steps): 18 s (59 atoms) and 19 s (60 atoms) on 16 vCPUs (AMD EPYC).", "r²SCAN single point, 4 runs (59 atoms): from 15 s (16 k-points) to 68 s (144 k-points) on 16 vCPUs (AMD EPYC), summing to 2.6 min.", "r²SCAN single point, 2 runs (5 atoms): 7 s (192 k-points) and 13 s (1,728 k-points) on 4 vCPUs (AMD EPYC).", "Together these used 61 vCPU-minutes.", "Its runs, timed or not, include those on the perfect crystal, but not any shared ones behind its element's energy."]}}